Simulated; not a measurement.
{"formula": "TcOF4", "space_group": "P6_3/m", "property": "Bader charges", "method": {"name": "r²SCAN+rVV10, with Bader's analysis of the density", "program": "our DFT code", "known_error": "In our tests on over 100 crystals, our DFT code's and VASP's mean charges of an element differed by 0.01 e in the median, and by about 0.3 e at most, in perchlorates, where our DFT code's match a calculation with all the electrons."}, "notes": ["Sites are numbered by element in the order of the structure's list, and are given only where an element's atoms differ by 0.05 e or more.", "A Bader charge is not an oxidation state: in a salt it's usually smaller, and in an alloy it also counts how the atoms share the space.", "Our own script averages the atoms' charges, and gives any maximum of the density on a bond between two like atoms of a non-metal or metalloid to those atoms.", "The remaining notes are on the crystal's structure and ground state.", "A real form can lie above another if it is made at high pressure or temperature. DFT can also misrank two forms, as r²SCAN puts rutile above anatase, and hcp Co above bcc.", "Another structure of this formula may hold other molecules, as an isomer does, and then isn't a form of the same compound.", "Without a U, the gap in r²SCAN+rVV10 of a compound with moments on an open d shell can be several times too narrow.", "r²SCAN+rVV10 can choose the wrong magnetic order, or give one to a crystal that really has none."], "caution": "The crystal's structure or ground state is in some doubt; see the notes after the results.", "values": {"mean_charges_e": {"Tc": 2.77, "O": -0.5, "F": -0.57}, "charges_of_unlike_sites_e": {"F1": -0.51, "F2": -0.64, "F3": -0.56}, "mean_basin_volumes_Å3": {"Tc": 9.3, "O": 15.4, "F": 15.1}}, "structure": {"cell": {"a": 8.88, "c": 7.802}, "sites": [["Tc", "6h", 0.0577, 0.3976, 0.25], ["O", "6h", 0.4752, 0.1493, 0.25], ["F", "6h", 0.0767, 0.2022, 0.25], ["F", "6h", 0.1501, 0.6431, 0.25], ["F", "12i", 0.1128, 0.4205, 0.0191]], "relaxed_in": "r²SCAN+rVV10", "starting_structure": "a measured one from the Crystallography Open Database"}, "ground_state": {"method": "r²SCAN+rVV10", "program": "our DFT code", "energy_above_hull_meV_per_atom": 13, "magnetic_order": "antiferromagnetic", "kind_of_order_is_decided_in_this_method": false}, "notes_on_the_results": {"notes": ["The basins leave out 4% of the cell, where the density is under 0.001 electrons per bohr³.", "The remaining notes are on the crystal's structure and ground state.", "The crystal lies 13 meV per atom above another structure of this formula, one built by analogy with a form of ReOF₄, in space group C2/c.", "The magnetic order is undecided, since the lowest states are too close to rank with confidence."]}, "run_times": {"this_property": ["Our DFT code, r²SCAN+rVV10 single point with Bader charges (36 atoms, 5×5×5 k-mesh, spin-polarised): 83 s on 16 vCPUs (Intel Xeon)."]}}